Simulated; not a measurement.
{"step": "Rh(acac)3* → Rh(acac)2* + acac*", "covered_by": "CO*, 10 in the cell, or 5.6 a nm²", "abbreviations": {"acac": "acetylacetonate, C5H7O2"}, "face": "Rh(211)", "about": "Part of a network of reactions for the thermal atomic layer deposition of Rh on itself. The slab was cut from the crystal at rev-vdW-DF2's lattice (a = 3.811 Å), and is 8.4 Å thick, with its lowest 50% of atoms held. It has (111) terraces three atoms wide, between (100) steps. In rev-vdW-DF2's tests of this slab with Cl, CO and an adatom, a finer k-mesh than the energies' moved an energy of adsorption by up to 0.02 eV (1.3%), a wider cell (where the site was the same) by 0.006 eV (0.4%), and more held layers by 0.03 eV (1.7%), where the percentages are of those energies' mean size. The clean slab has no moment in rev-vdW-DF2, but r²SCAN+rVV10 has a magnetic state that is 2 meV an atom lower, which isn't used.", "method": "Plane-wave PAW DFT in our DFT code. rev-vdW-DF2 made the structures and vibrations, from starts that learned potentials proposed, and r²SCAN+rVV10, optB88-vdW and RPBE are single points on those structures. optB88-vdW is close kin to rev-vdW-DF2, so their agreement shows little. RPBE has no dispersion, so it binds large fragments too weakly, to the slab and to each other. A star marks what is adsorbed. Energies are electronic, with no zero-point energy unless they say so. PET-MAD ran with D3 dispersion. The slab is Rh120, with its lowest 60 atoms held, in a cell of 1.78 nm² by 30 Å, with a dipole correction. Its k-mesh is 2×2 shifted for structures and 2×2 shifted for energies, which are extrapolated from a Gaussian smearing of 0.2 eV. Each energy had a search for lower electronic states. rev-vdW-DF2's also tested for a magnet, and the other methods have spin only where it found one. In a bond or a structure the slab's atoms are marked (s) and the layer's (l), and z is from the slab's highest atom under the layer alone. Atoms count as bonded within 1.22 times the sum of their covalent radii plus 0.1 Å, and hollows of different stacking aren't told apart. Wavenumbers are with the slab held still, so by the reduced mass the stretch of a bond to one of its atoms is too low, by up to about half where that atom is much the lighter. The layer is held still too, so the stretch of a heavy atom's bond to one of its light atoms can be several times too low. The layer's copies are spectators, and whatever the equation names is added to them. Every structure has that same count, which stay whole on the slab but are arranged anew, and its energy is taken against the layer alone, as its own search arranged it, which needn't be the lowest way. What is added can squeeze the spectators into the rest of a small cell, which can cost more than on a wide face at this coverage. Only a metal atom that is added, bare or in a complex, may bond to spectators, and not if one of its ligands is their like. Any other bond to one counts as another species, and so as another step. Whether such a layer would form, or last at a process's temperature, isn't tested here. Each reactant and product is at its lowest found, in a cell of its own with the whole layer. But Rh(acac)3* was sought by landing the free molecule, so a lower form may lie behind a barrier. A path may pass through such a form, and the values still count from the given one.", "the_layer_alone_in_rev-vdW-DF2": {"copies_by_their_bonds": {"C to 2 Rh": 10}}, "search": "The learned potential PET-MAD began 32 scans, tried tops in 176 further arrangements of the spectators, and refined the lowest. DFT tried 2 of its lowest paths, and a lower one may exist. Moves between sites, of the spectators too, are taken to be faster than the step.", "known_errors": ["Against 15 barriers of small molecules on Ru, Rh, Ir and NiAl, derived from measurements (three are those of functionals that match molecular beams, one of them RPBE), the mean absolute error was 0.41 eV (46% of the mean size) in rev-vdW-DF2, 0.50 (55%) in r²SCAN+rVV10, 0.35 (39%) in optB88-vdW and 0.16 (18%) in RPBE. On average rev-vdW-DF2 put the 7 from the gas 0.56 eV (77%) too low, the 5 splittings on the surface 0.29 eV (31%) too low and the 3 recombinations 0.28 eV (22%) too high. In rev-vdW-DF2, 29 differences between them of over 0.2 eV (0.87 on average) were 58% off, and 86% had the right sign. So rev-vdW-DF2 missed our pass mark (0.2 eV and 25%, with differences under 50% off and 85% right in sign). RPBE met it. Trends between faces are barely tested. No measured case had a halogen, a precursor or a large ligand, or was on Mo or a silicide.", "In all 26 whole reactions that were checked against tabulated enthalpies (of metal halides, carbonyls and RuO₄), all four methods put the way from the gaseous precursor to the film too far uphill, by a mean 1.6 to 1.9 eV a molecule (47% to 57% of the mean size). Their spread doesn't show this error, and how it's shared among the steps is unknown.", "That check is of clean faces. Among spectators only two values were checked, water's binding among O on Ru and CO's barrier to burning among O on Rh (with 0.44 of a layer, against the measured 0.5), and the mean absolute error was 0.18 eV (20% of the mean size) in rev-vdW-DF2, 0.33 (37%) in r²SCAN+rVV10, 0.18 (21%) in optB88-vdW and 0.27 (30%) in RPBE. These are too few for a pass.", "A lower arrangement may exist. A fragment that is no step's reactant has seldom had such a start.", "Of 161 random states and tops on covered faces, a search twice as long from another seed found one lower by over 0.1 eV for 29 (18%), by 1.12 eV at most, and only a higher one for 25. It found one for 1 of the 2 that had none.", "In 14 random cases with no spin in the narrower cells, VASP's r²SCAN+rVV10 gave the saddles' heights over their two ends within 0.008 eV of this program's on average (1.0% of their mean size), and 0.04 eV at worst."], "outcome": "The top is a saddle that was converged on DFT's forces, with a negative curvature along its mode. DFT relaxations from its two sides gave the structures before and after it. Those could stop at 0.05 eV/Å, so either may be a shelf and no true minimum. It's the highest point of a path of several stages, not all of which DFT followed. The reactants are still whole on both sides of this saddle, so it only changes how they're bound. A further search went on from there towards the products, and its top lies 0.14 eV lower in rev-vdW-DF2, though that is no converged saddle.", "top_above_the_reactants_eV": {"covered": {"rev-vdW-DF2": 1.49, "r²SCAN+rVV10": 1.64, "optB88-vdW": 1.38, "RPBE": 1.42, "range": "0.26 eV, 18% of their mean size (0.26 eV without RPBE)"}, "clean": {"rev-vdW-DF2": 1.03, "r²SCAN+rVV10": 0.88, "optB88-vdW": 1.08, "RPBE": 2.02}}, "top_above_the_free_molecule_eV": {"covered": {"rev-vdW-DF2": -0.96, "r²SCAN+rVV10": -1.63, "optB88-vdW": -1.24, "RPBE": 3.33, "range": "4.96 eV, 277% of their mean size (0.67 eV without RPBE)", "signs": "differ, but only by RPBE's"}, "clean": {"rev-vdW-DF2": -1.8, "r²SCAN+rVV10": -2.61, "optB88-vdW": -1.9, "RPBE": 2.05}}, "rise_of_the_top_from_the_clean_face_eV": {"rev-vdW-DF2": 0.84, "r²SCAN+rVV10": 0.98, "optB88-vdW": 0.66, "RPBE": 1.28, "range": "0.62 eV, 66% of their mean size (0.32 eV without RPBE)", "signs": "agree"}, "rates": {"about": "By transition-state theory, at kT/h over the highest in free energy of the top and the two sides, with no tunnelling, diffusion or count of equivalent paths. Where two fragments meet, a constant is per site, and is to be multiplied by both coverages. The adsorbate's atoms vibrate harmonically on a rigid slab, with imaginary modes and those under 50 cm⁻¹ raised to that, which understates the entropy of what is loosely bound. They leave out the layer's own vibrations and the entropy of its arrangements. The products apart have no energy here, so no rise to them is counted.", "°C": [200, 300, 400], "forward": {"rev-vdW-DF2_zero_point_change_to_the_top_eV": -0.06, "rev-vdW-DF2_prefactor_over_the_top_at_300_°C_per_s": "6.6e+13", "log10_rate_constant_per_s": {"rev-vdW-DF2": [-1.5, 1.3, 3.2], "r²SCAN+rVV10": [-3.1, -0.1, 2.1], "optB88-vdW": [-0.3, 2.2, 4.0], "RPBE": [-0.7, 1.9, 3.8], "range": [2.8, 2.3, 1.9], "range_without_RPBE": [2.8, 2.3, 1.9]}}, "from_the_gas": {"about": "Of an ideal gas that is trapped at every collision, and then either leaves or takes this step, on 15 sites a nm². It assumes a free way to where the path begins, which may be a ready hole in the layer, so the real chance may be orders of magnitude lower.", "collisions_per_site_and_s_at_10_Pa": [4000.0, 3700.0, 3400.0], "log10_chance_per_collision_if_the_way_in_is_free": {"rev-vdW-DF2": [0.0, 0.0, -0.3], "r²SCAN+rVV10": [0.0, 0.0, 0.0], "optB88-vdW": [0.0, 0.0, 0.0], "RPBE": [-42.7, -36.5, -32.2], "range": [42.7, 36.5, 32.2], "range_without_RPBE": [0.0, 0.0, 0.3]}}}, "in_rev-vdW-DF2": {"apart": {"Rh(acac)3*": "C to 1 Rh (×4); O to 1 Rh (×2)"}, "along_the_path": {"before": {"eV_against_the_top_on_the_structures_mesh": -1.43, "parting_Rh1–O43_Å": 2.03, "bonded": "C to 1 Rh (×4); O to 1 Rh"}, "top": {"eV_against_the_top_on_the_structures_mesh": 0.0, "parting_Rh1–O43_Å": 2.09, "bonded": "C to 1 Rh (×3); O to 1 Rh"}, "after": {"eV_against_the_top_on_the_structures_mesh": -0.32, "parting_Rh1–O43_Å": 2.1, "bonded": "C to 1 Rh (×3); O to 1 Rh (×2)"}}, "at_the_top": {"bonds_to_the_slab_Å": {"C22–Rh(s)": [2.23], "C36–Rh(s)": [2.16], "C38–Rh(s)": [2.15], "O43–Rh(s)": [2.04]}, "own_bonds_Å": {"C2–C6": 1.5, "Rh1–O7": 2.0, "C6–O7": 1.28, "C6–C8": 1.41, "C8–C10": 1.4, "C10–C11": 1.5, "Rh1–O15": 1.98, "C10–O15": 1.3, "C16–C20": 1.5, "Rh1–O21": 2.0, "C20–O21": 1.27, "C20–C22": 1.45, "C22–C24": 1.45, "C24–C25": 1.5, "Rh1–O29": 2.02, "C24–O29": 1.27, "C30–C34": 1.5, "C34–O35": 1.26, "C34–C36": 1.47, "C36–C38": 1.44, "C38–C39": 1.5, "Rh1–O43": 2.09, "C38–O43": 1.38}, "bader_charge_e": 0.06, "bader_charges_e": {"Rh1": 1.23, "C2": 0.02, "C6": 0.74, "O7": -1.06, "C8": -0.04, "C10": 0.71, "C11": 0.02, "O15": -1.03, "C16": 0.01, "C20": 0.76, "O21": -1.04, "C22": -0.14, "C24": 0.78, "C25": 0.01, "O29": -1.0, "C30": -0.01, "C34": 0.86, "O35": -1.1, "C36": -0.12, "C38": 0.48, "C39": 0.02, "O43": -0.97}, "work_function_eV": {"the_layer_alone": 6.59, "with_it": 4.83}, "wavenumbers_cm-1": "106i 12 36 43 48 61 74 76 81 82 90 102 105 108 116 126 142 143 155 167 170 179 191 200 205 213 234 244 248 258 276 281 304 314 326 365 390 402 427 430 446 452 486 508 528 535 584 596 609 620 640 651 673 676 771 783 806 863 884 899 921 930 938 960 964 966 989 993 995 1003 1005 1010 1016 1018 1019 1112 1155 1164 1178 1210 1237 1258 1305 1321 1341 1344 1349 1350 1352 1359 1363 1377 1381 1399 1409 1410 1411 1413 1418 1423 1428 1431 1433 1457 1478 1492 1503 1522 2741 2860 2945 2950 2951 2953 2954 2986 2998 3010 3011 3012 3015 3038 3041 3044 3057 3059 3064 3068 3114", "to_the_nearest_spectators_Å": ["H27–O(l) 2.38", "H40–O(l) 2.39", "H31–O(l) 2.59"], "structure_Å": "Rh1 0.00 0.00 3.37; C2 0.00 -3.13 6.30; H3 -0.98 -2.91 6.74; H4 0.70 -3.42 7.09; H5 -0.14 -3.99 5.62; C6 0.49 -1.95 5.52; O7 -0.34 -1.52 4.64; C8 1.78 -1.43 5.76; H9 2.38 -1.93 6.51; C10 2.34 -0.32 5.11; C11 3.74 0.12 5.41; H12 4.19 -0.46 6.23; H13 3.75 1.19 5.65; H14 4.36 0.00 4.51; O15 1.74 0.40 4.22; C16 0.49 3.89 1.96; H17 1.39 3.78 1.33; H18 0.84 4.17 2.97; H19 -0.15 4.68 1.57; C20 -0.23 2.58 2.08; O21 0.52 1.56 2.23; C22 -1.67 2.56 2.16; H23 -2.15 3.55 2.18; C24 -2.41 1.60 2.96; C25 -3.89 1.80 3.17; H26 -4.41 0.86 2.94; H27 -4.29 2.61 2.55; H28 -4.07 2.03 4.23; O29 -1.91 0.64 3.60; C30 2.81 -3.02 2.25; H31 3.54 -2.31 2.66; H32 3.32 -3.53 1.39; H33 2.55 -3.80 2.98; C34 1.63 -2.28 1.71; O35 1.81 -1.16 1.15; C36 0.33 -2.95 1.84; H37 0.39 -3.92 2.33; C38 -0.97 -2.32 1.90; C39 -2.11 -3.01 2.60; H40 -3.08 -2.73 2.16; H41 -2.12 -2.70 3.66; H42 -2.01 -4.11 2.55; O43 -1.07 -0.95 1.85; Rh(s) -1.76 2.25 -0.05; Rh(s) -0.64 -3.05 -0.09; Rh(s) -1.17 -0.38 -0.11; O(l) -5.89 3.96 1.44; O(l) -4.69 -1.12 1.44; O(l) 6.04 -3.00 2.67"}}, "notes": ["On the clean face, the reactants are still whole on both sides of the saddle, so it only changes how they're bound.", "In RPBE the reactant lies above the free molecule at this structure, so barriers and rates from that state mean little there."], "doubts": ["The barrier to getting through the layer from the gas has no estimate here, and may be what limits this step."], "run_times": ["a search for a fragment's layers with the learned potential PET-MAD (192 atoms): 8,826 s on 16 vCPUs (AMD EPYC).", "anneals by molecular dynamics, and relaxations with a learned potential, and not DFT (140 atoms): 63 s on one shared H100.", "relaxations with a learned potential, and not DFT (140 atoms): 2 s on one shared H100.", "rev-vdW-DF2 relaxation of a slab in our DFT code, 4 runs (140 atoms): 772 to 2,329 s each on 16 vCPUs (AMD EPYC, Intel Xeon).", "rev-vdW-DF2 single point on a slab in our DFT code, with a search for lower electronic states, 4 runs (140 to 183 atoms): 84 to 952 s each on 16 vCPUs (AMD EPYC).", "a search for a fragment's poses with the learned potential PET-MAD (163 atoms): 2,488 s on 16 vCPUs (AMD EPYC).", "a search for a step's saddles with the learned potential PET-MAD, 3 runs (163 to 183 atoms): 6,701 to 7,526 s each on 16 vCPUs (AMD EPYC, Intel Xeon).", "a search for a fragment's poses among spectators with the learned potential PET-MAD (183 atoms): 1,513 s on 16 vCPUs (AMD EPYC).", "rev-vdW-DF2 search for a saddle and its ends in our DFT code, with the learned potential PET-MAD choosing the steps, 2 runs (183 atoms): 5,794 to 29,474 s each on 16 vCPUs (AMD EPYC, Intel Xeon).", "r²SCAN+rVV10 single point on a slab in our DFT code, with a search for lower electronic states, 2 runs (140 to 183 atoms): 639 to 685 s each on 16 vCPUs (AMD EPYC, Intel Xeon).", "optB88-vdW single point on a slab in our DFT code, with a search for lower electronic states, 2 runs (140 to 183 atoms): 174 to 176 s each on 16 vCPUs (Intel Xeon).", "RPBE single point on a slab in our DFT code, with a search for lower electronic states, 2 runs (140 to 183 atoms): 89 to 171 s each on 16 vCPUs (AMD EPYC, Intel Xeon).", "rev-vdW-DF2 force constants of an adsorbate by finite differences in our DFT code, 8 runs (183 atoms): 2,926 to 6,380 s each on 16 vCPUs (Intel Xeon)."]}